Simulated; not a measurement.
{"property": "core-level binding energies and their shifts (XPS)", "surface": "bare Ge(100), with buckled dimers (p(2×2))", "species": "AcOH (acetic acid), adsorbed whole. 1 of its O is bonded to 1 Ge of the surface.", "structure_from": "r²SCAN+rVV10 in our DFT code relaxed it, after a search with a learned potential. It's the lowest structure found in which the adsorbate stays whole, and its reactions, which may lead lower, weren't searched for. In that functional it lies at -1.00 eV from the clean slab and the free adsorbate.", "series": ["Core levels after adsorption of the carboxylic acids, RCOOH, on bare Ge(100), with buckled dimers (p(2×2)), changing the group R", "Core levels after adsorption of AcOH on the bare (100) faces of group IV, changing the crystal", "Core levels after adsorption of AcOH on Ge(100), changing how the surface is ended"], "slab": "The slab was cut from the bulk crystal, with 7 atomic layers and an H-capped back. The lowest 2 layers and their H are held. Here its cell has 56 Ge, 20 H, 2 C and 2 O in all, on 1.28 nm², which makes 0.78 of the added species per nm². The p(2×2) buckling stands in for the real face's closely related c(4×2).", "definition": "A binding energy is the energy that takes one electron out of that atom's core shell, with the other electrons relaxed and the nuclei held, as in the main line of an X-ray photoelectron spectrum (XPS). It counts from the clean face's vacuum level, with the substrate's own lines held where they are on the clean face, as spectra are aligned in practice. A measured spectrum counts from the sample's Fermi level, and so lies several eV lower, so it's the distances between the lines here, the substrate's included, that compare with one. A shift is this line less the other, so that a positive one is a higher binding energy. Its initial-state part is the change in the depth of the shell's Kohn–Sham level without a hole, and its final-state part is the rest, which is negative where the hole is better screened. Satellites, multiplets and vibrations are left out.", "method": "Plane-wave PAW DFT in VASP 6.6.1, in r²SCAN, HSE06 and PBEsol, all on that one structure, with a cutoff of 450 eV, real-space projectors, Gaussian smearing of 0.05 eV, a shifted 2×2 mesh, and the Coulomb kernel cut off across the vacuum. The PAW files are Ge_d, H, C and O. Each energy is the difference of two self-consistent total energies, with and without the hole (ΔSCF). The hole is spherical and has no spin, and the rest of the core is frozen. The runs have no spin. The electron leaves the slab. Our own classical correction turns the thin slab, with a hole in every cell, into a thick solid with one hole. It treats the hole as a charge in a layered dielectric (after Komsa and Pasquarello, Phys. Rev. Lett. 110, 095505, 2013), whose permittivity is the slab's own answer to a field in r²SCAN. With a hole the bands' fillings are held, with few or no empty bands, so VASP's warnings of too few bands and of their order are expected. The energy is minimised until a step gains under 3 meV, or for at most 16 steps (twice, if those still gain over 30), in PBEsol from the ground state's orbitals, and then in each other functional from the last one's. That aims at the state which grows out of the ground state, though where the hole pulls an empty level down, electrons can drift into it. Ge's 3d shell is in the valence, so a hole in its 3p shell stands in for one in 3d. HSE06 took one point of that mesh, plus r²SCAN's change from there to the whole mesh. Charges are Bader's, from critic2, and count the hole's own. They're only a rough guide to a shift, since a hole makes its atom's basin swell, and the border between two atoms of one element moves easily. So a species' gain of Bader electrons overstates what the hole draws from the slab, most of all where its atom is bonded to the surface. A bond here is a distance within about 0.4 Å of the sum of two covalent radii.", "scale": "The calculation gives only differences, so each functional is made to match one measured line of each element, which no shift depends on: O 1s at 539.9 eV in H2O gas (as given by Ozaki et al., 2016); C 1s at 290.84 eV in CH4 gas (as given by Wang and Chong, 2025); Ge 3d5/2 at 36.85 eV in GeH4 gas (our estimate from the unresolved doublet's 36.9 eV in Perry and Jolly, 1973, on a later calibration).", "known_errors": "Our lab check was on bare and ended faces of Si, Ge, diamond and SiC, small organic molecules on Si and Ge, and bare III–V faces. r²SCAN missed 31 measured shifts between two lines of one element in one sample by 0.12 eV on average, or 25% of their mean size (HSE06 by 0.12 eV and PBEsol by 0.14 eV), and by 0.6 at most, and had the right sign in 24 of the 25 of 0.2 eV or more. It missed 6 distances between lines of unlike elements by 0.17 eV on average, or 0.06% (HSE06 by 0.16 eV and PBEsol by 0.24 eV), and by 0.3 at most. In a change of those from one species or surface to another it missed by 0.23 eV, or 25% of the changes' mean size. That met our own marks. On the molecules by which we chose the PAW files, r²SCAN's shifts differed on average from those of all-electron PySCF, whose whole core relaxes, by 0.03 eV for O (2%; 8 molecules; 0.05 eV in the final-state part alone), 0.05 eV for C (1%; 10 molecules; 0.03 eV in the final-state part alone) and 0.04 eV for Ge (1%; 5 molecules; 0.10 eV in the final-state part alone). In tests on a few insulators and semiconductors, a line moved by 0.03 eV on average and 0.16 at most with the holes twice as far apart, at the same coverage (21 holes, in PBEsol); by 0.03 eV on average and 0.10 at most with a thicker slab (9 holes, in PBEsol); by 0.01 eV on average and 0.08 at most with a finer k-mesh (15 holes, in PBEsol); by 0.03 eV on average and 0.13 at most with a cutoff of 600 eV and exact projectors (9 holes, in r²SCAN). No shift of a surface species from a free molecule was checked against measurements, and such a one also has the error of the face's vacuum level. The lines are for this coverage, and include the field of the species in the other cells. In three PBEsol tests outside metals, a quarter of the coverage moved a line by 0.14 to 0.37 eV, or 14 to 27% of the species' change to the vacuum level. A line also depends on its structure: bonds 0.02 Å shorter moved one molecule's Hf 4f by 0.22 eV.", "substrate": {"about": "Its own lines are of a hole on one atom near the clean slab's middle, which is only 4 Å under its outermost atoms, moved by their initial-state shifts to the mean of that element's atoms there.", "binding_energy_eV": {"Ge 3d5/2": {"r²SCAN": 33.8, "HSE06": 33.82, "PBEsol": 33.82}}, "standard_deviation_of_those_atoms'_levels_in_r²SCAN_eV": {"Ge": 0.07}, "electronic_permittivity_in_the_slab's_middle_in_r²SCAN": 15.5, "change_of_the_vacuum_level_from_the_clean_face's_in_r²SCAN_eV": -0.8}, "lines": [{"line": "O 1s", "atom": "O1", "which_is": "O in AcOH, bonded to C, and to Ge of the surface", "atoms_like_it_with_itself": 1, "bond_lengths_ang": {"C": [1.24], "surface Ge": [2.04]}, "height_over_the_clean_face's_outermost_heavy_atom_ang": 1.1, "rerun": "So r²SCAN and HSE06 were run again from r²SCAN's own ground state, which stops sooner, with less of that transfer, and those are the values here. Where a transfer is real, the first value may be the better one. PBEsol's correction for the images takes the new dipole too. At first r²SCAN gave 537.99 eV.", "doubt": "Its energy was slow to settle, probably as electrons drifted into a level that the hole pulls down. So every functional's value may include some or all of that transfer, and a measured line may be split, or lie higher. ", "binding_energy_eV": {"r²SCAN": 538.12, "HSE06": 538.08, "PBEsol": 538.05}, "shifts": [{"from": "free AcOH's O bonded to C", "eV": {"r²SCAN": -0.07, "HSE06": -0.11, "PBEsol": -0.21}, "initial-state_part_in_r²SCAN_eV": 2.47, "final-state_part_in_r²SCAN_eV": -2.54}], "in_r²SCAN": {"bader_charge_without_and_with_the_hole_e": [-1.23, -0.73], "species'_gain_of_bader_electrons_with_the_hole": 0.25, "correction_for_the_hole's_images_already_included_eV": 2.63}}, {"line": "C 1s", "atom": "C2", "which_is": "C in AcOH, bonded to 2 O and C", "atoms_like_it_with_itself": 1, "bond_lengths_ang": {"O": [1.24, 1.3], "C": [1.49]}, "height_over_the_clean_face's_outermost_heavy_atom_ang": 2.3, "doubt": "Its energy was slow to settle, probably as electrons drifted into a level that the hole pulls down. So every functional's value may include some or all of that transfer, and a measured line may be split, or lie higher. ", "binding_energy_eV": {"r²SCAN": 293.36, "HSE06": 293.72, "PBEsol": 293.14}, "shifts": [{"from": "free AcOH's C bonded to 2 O and C", "eV": {"r²SCAN": -1.9, "HSE06": -1.75, "PBEsol": -2.03}, "initial-state_part_in_r²SCAN_eV": 1.98, "final-state_part_in_r²SCAN_eV": -3.88}], "in_r²SCAN": {"bader_charge_without_and_with_the_hole_e": [1.58, 0.38], "species'_gain_of_bader_electrons_with_the_hole": 0.72, "correction_for_the_hole's_images_already_included_eV": 2.36}}, {"line": "O 1s", "atom": "O3", "which_is": "O in AcOH, bonded to H and C", "atoms_like_it_with_itself": 1, "bond_lengths_ang": {"H": [1.01], "C": [1.3]}, "height_over_the_clean_face's_outermost_heavy_atom_ang": 2.6, "doubt": "Its energy was slow to settle, probably as electrons drifted into a level that the hole pulls down. So every functional's value may include some or all of that transfer, and a measured line may be split, or lie higher. ", "binding_energy_eV": {"r²SCAN": 538.9, "HSE06": 538.91, "PBEsol": 538.81}, "shifts": [{"from": "free AcOH's O bonded to H and C", "eV": {"r²SCAN": -1.24, "HSE06": -1.24, "PBEsol": -1.33}, "initial-state_part_in_r²SCAN_eV": 1.47, "final-state_part_in_r²SCAN_eV": -2.71}], "in_r²SCAN": {"bader_charge_without_and_with_the_hole_e": [-1.2, -0.77], "species'_gain_of_bader_electrons_with_the_hole": 0.41, "correction_for_the_hole's_images_already_included_eV": 2.63}}, {"line": "C 1s", "atom": "C4", "which_is": "C in AcOH, bonded to 3 H and C", "atoms_like_it_with_itself": 1, "bond_lengths_ang": {"H": [1.09, 1.09, 1.09], "C": [1.49]}, "height_over_the_clean_face's_outermost_heavy_atom_ang": 3.4, "doubt": "Its energy was slow to settle, probably as electrons drifted into a level that the hole pulls down. So every functional's value may include some or all of that transfer, and a measured line may be split, or lie higher. ", "binding_energy_eV": {"r²SCAN": 291.15, "HSE06": 291.19, "PBEsol": 291.05}, "shifts": [{"from": "free AcOH's C bonded to 3 H and C", "eV": {"r²SCAN": -0.43, "HSE06": -0.42, "PBEsol": -0.51}, "initial-state_part_in_r²SCAN_eV": 1.19, "final-state_part_in_r²SCAN_eV": -1.62}], "in_r²SCAN": {"bader_charge_without_and_with_the_hole_e": [0.07, -1.09], "species'_gain_of_bader_electrons_with_the_hole": 0.24, "correction_for_the_hole's_images_already_included_eV": 2.97}}, {"line": "Ge 3d5/2", "atom": "Ge5", "which_is": "surface Ge bonded to 3 Ge, and to O of the species", "atoms_like_it_with_itself": 1, "bond_lengths_ang": {"Ge": [2.46, 2.46, 2.57], "species O": [2.04]}, "height_over_the_clean_face's_outermost_heavy_atom_ang": -0.7, "binding_energy_eV": {"r²SCAN": 34.32, "HSE06": 34.39, "PBEsol": 34.29}, "shifts": [{"from": "the substrate's own line", "eV": {"r²SCAN": 0.52, "HSE06": 0.57, "PBEsol": 0.47}, "initial-state_part_in_r²SCAN_eV": 0.36, "final-state_part_in_r²SCAN_eV": 0.16}], "in_r²SCAN": {"bader_charge_without_and_with_the_hole_e": [0.31, 0.13], "correction_for_the_hole's_images_already_included_eV": 2.22}}], "agreement_of_the_functionals": {"shifts_whose_sign_they_agree_on": 4, "shifts_whose_sign_they_disagree_on": 0, "other_shifts_within_0.1_eV_of_zero_in_one_or_more": 1, "their_mean_span": "0.14 eV, or 17% of the shifts' mean size"}, "clean_face's_top_atoms'_binding_energies_in_r²SCAN_eV": ["Ge bonded to 3 Ge, 0.0 Å deep: 33.29", "Ge bonded to 4 Ge, 1.6 Å deep: 33.65", "Ge bonded to 3 Ge, 0.8 Å deep: 33.86"], "structure": {"about": "In Å, with z along the outward normal. The atoms with lines are numbered, and the rest of the species and the slab's nearest atoms follow.", "cell_ang": [[11.313, 0.0, 0.0], [0.0, 11.313, 0.0], [0.0, 0.0, 24.0]], "atoms": ["O1 0.00 0.00 0.00", "C2 0.16 -0.42 1.16", "O3 1.00 -1.35 1.51", "C4 -0.67 0.13 2.27", "Ge5 0.74 -0.65 -1.79", "H -1.15 1.04 1.95", "H -0.05 0.29 3.15", "H -1.43 -0.62 2.52", "H 1.52 -1.71 0.72", "Ge 2.50 -2.41 -1.18", "Ge -1.31 -1.61 -2.76", "Ge 1.69 1.40 -2.75", "Ge 2.94 -0.01 -4.32", "Ge 0.10 -2.86 -4.33"]}, "run_times": ["the ground state of a slab in VASP, in PBEsol and then r²SCAN, with its answer to a field (80 atoms): 1,220 s on 16 vCPUs (AMD EPYC).", "the ground state of a slab in VASP, in PBEsol and then r²SCAN and then HSE06 (80 atoms): 1,305 s on 16 vCPUs (AMD EPYC).", "a core hole of a slab in VASP, in PBEsol and then r²SCAN, 5 runs (80 atoms): 463 to 1,378 s each on 16 vCPUs (AMD EPYC, Intel Xeon).", "a core hole of a slab in VASP, in PBEsol and then r²SCAN and then HSE06, 5 runs (80 atoms): 1,375 to 2,326 s each on 16 vCPUs (AMD EPYC, Intel Xeon).", "a core hole of a slab in VASP, in r²SCAN (80 atoms): 712 s on 16 vCPUs (Intel Xeon).", "a core hole of a slab in VASP, in r²SCAN and then HSE06 (80 atoms): 2,473 s on 16 vCPUs (AMD EPYC)."]}